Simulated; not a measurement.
{"formula": "LaScGa2Al2", "space_group": "P-3m1", "property": "orbital make-up of the electronic states", "method": {"name": "r²SCAN, with Löwdin's projections of the states", "program": "our DFT code", "known_error": "In our tests on 61 crystals, our DFT code and VASP agreed within 0.05 eV on a centre and 1 point on a share nine times in ten, but another choice of orbitals often changes a share by 10 to 60% of itself, and typically moves a centre by 0.1 eV, or by 0.3 for an early metal's d and 0.7 for a metal's p."}, "notes": ["Our DFT code projects the states on free atoms' orbitals, made orthogonal by Löwdin's method, and our own script averages over energy, so counts and shares are approximate.", "A shell's centre is the mean energy of the middle 80% of its filled states, over all its element's atoms, and its marks are the means around their 10% and 90% points. Its count includes its share of the bonds, so a formally empty shell has one too.", "Energies are from the Fermi level, and states are counted down to −12 eV, or −17 for La 5d, Sc 3d, Ga 4s, Ga 4p and Al 3p. A shell may have gaps between its marks, so its centre is a mean and needn't be a level. Weight in a distant band can pull a mark far out, and the centre too.", "Densities of states are of both spins, and are converged to about 5%, except beside narrow peaks and in dips. Those at the Fermi level are averaged over about 0.1 eV, so beside a steep edge they take in its tail.", "The rest of the states lies in shells that aren't named, such as most elements' outer s, or in no orbital, as between the atoms. Most metals' empty p shells aren't projected on, so their neighbours' counts and shares take in part of that weight.", "The d shells of La and Sc are wide enough to take in part of the neighbours' states, so their weight in the filled states and at the Fermi level can be too high.", "The f shell of La is empty in the free atom, so its count is mixed in from other states, and its weight in the filled states and at the Fermi level depends much on the projection."], "structure": {"cell": {"a": 4.44, "c": 7.254}, "sites": [["La", "1a", 0, 0, 0], ["Sc", "1b", 0, 0, 0.5], ["Ga", "2d", "1/3", "2/3", 0.2892], ["Al", "2d", "1/3", "2/3", 0.7101]], "relaxed_in": "r²SCAN", "starting_structure": "a calculated one from the Alexandria database"}, "values": {"filled_shells": {"La 5d": {"electrons_per_atom": 2.4, "centre_eV": -1.9, "lower_mark_eV": -6.1, "upper_mark_eV": -0.4}, "La 4f": {"electrons_per_atom": 0.1, "centre_eV": -1.6, "lower_mark_eV": -4.8, "upper_mark_eV": -0.1}, "Sc 3d": {"electrons_per_atom": 1.9, "centre_eV": -2.04, "lower_mark_eV": -6.1, "upper_mark_eV": -0.3}, "Ga 4s": {"electrons_per_atom": 1.0, "centre_eV": -7.19, "lower_mark_eV": -9.1, "upper_mark_eV": -3.5}, "Ga 4p": {"electrons_per_atom": 2.3, "centre_eV": -3.06, "lower_mark_eV": -6.5, "upper_mark_eV": -1.0}, "Al 3p": {"electrons_per_atom": 2.1, "centre_eV": -3.34, "lower_mark_eV": -7.9, "upper_mark_eV": -0.9}}, "states_at_the_fermi_level_per_eV_per_atom": 0.54, "mean_states_per_eV_per_atom_in_ranges_from_the_fermi_level": {"−1.5 to 0 eV": 0.45, "−0.3 to 0 eV": 0.41, "0 to 0.3 eV": 0.52, "0 to 1.5 eV": 0.68}, "shares_at_the_fermi_level_percent": {"Sc 3d": 31, "La 5d": 23, "Al 3p": 17, "Ga 4p": 15, "La 4f": 4, "Ga 4s": 2, "the rest": 7}, "states_at_the_fermi_level_per_eV_per_atom_of_its_element": {"La 5d": 0.75, "La 4f": 0.13, "Sc 3d": 1.0, "Ga 4s": 0.039, "Ga 4p": 0.24, "Al 3p": 0.28}}, "ground_state": {"method": "r²SCAN", "program": "our DFT code", "energy_above_hull_meV_per_atom": 65, "magnetic_order": "none"}, "notes_on_the_results": {"notes": ["Within 1.5 eV of the Fermi level the density of states, per eV and atom and averaged over about 0.1 eV, is highest (1.29) at the upper end of that range. Within 1.5 eV of the Fermi level it is lowest (0.32) at −0.30 eV."]}, "run_times": {"this_property": ["Our DFT code, r²SCAN single point with density of states (6 atoms, 405 k-points, 2,601-point k-mesh for the density of states): 11 s on 16 vCPUs (AMD EPYC)."]}}